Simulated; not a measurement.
{"formula": "SrCaMg2Au4", "space_group": "R-3m", "property": "electric field gradients and quadrupole couplings", "method": {"name": "r²SCAN", "program": "dft", "known_error": "These runs use's own PAW data, which differ from the ground state's."}, "notes": ["The gradients are for atoms at rest. Vzz is the tensor's principal value of largest size. A coupling is the size of eQVzz/h, for the isotope's tabulated quadrupole moment Q (Stone, IAEA, INDC(NDS)-0833, 2021). A site's number counts its element's sites in the structure's order.", "Spin–orbit coupling is left out, which can move the gradients at and beside Au. In our tests it moved some heavy elements' by next to nothing, and Bi's in Bi₂Se₃ by over half."], "caution": "Some of these results are doubtful; see the notes after them.", "structure": {"cell": {"a": 4.66, "c": 30.007}, "sites": [["Sr", "3a", 0, 0, 0], ["Ca", "3b", 0, 0, 0.5], ["Mg", "6c", 0, 0, 0.2451], ["Au", "6c", 0, 0, 0.1085], ["Au", "6c", 0, 0, 0.3993]], "relaxed_in": "r²SCAN", "starting_structure": "a calculated one from the Alexandria database"}, "values": {"sites": {"Sr": {"Vzz_1e21_V_per_m2": -4.29, "asymmetry": 0.0, "isotope": "87Sr", "quadrupole_coupling_size_MHz": 31.6, "highest_NQR_line_MHz": 5.27}, "Ca": {"Vzz_1e21_V_per_m2": -1.72, "asymmetry": 0.0, "isotope": "43Ca", "quadrupole_coupling_size_MHz": 1.7, "highest_NQR_line_MHz": 0.364}, "Mg": {"Vzz_1e21_V_per_m2": 2.44, "asymmetry": 0.0, "isotope": "25Mg", "quadrupole_coupling_size_MHz": 11.8, "highest_NQR_line_MHz": 3.53}, "Au1": {"Vzz_1e21_V_per_m2": 16.1, "asymmetry": 0.0, "Vzz_axis": "along c", "isotope": "197Au", "quadrupole_coupling_size_MHz": 214, "highest_NQR_line_MHz": 107}, "Au2": {"Vzz_1e21_V_per_m2": 18.8, "asymmetry": 0.0, "Vzz_axis": "along c (towards a neighbouring Ca)", "isotope": "197Au", "quadrupole_coupling_size_MHz": 249, "highest_NQR_line_MHz": 124}}}, "ground_state": {"method": "r²SCAN", "program": "dft", "energy_above_hull_meV_per_atom": 29, "magnetic_order": "none"}, "notes_on_the_results": {"notes": ["By Löwdin's projections in the DFT code, Au1's d orbitals hold 9.78 electrons, and dxy + dx²−y² − (dxz + dyz)/2 − dz² is −0.01, with z along the axis of Vzz; Au2's d orbitals hold 9.77 electrons, and dxy + dx²−y² − (dxz + dyz)/2 − dz² is 0.00, with z along the axis of Vzz. These counts move charge from anions to cations, so they compare only between sites with like neighbours, and to about 0.03 electron. A positive imbalance makes Vzz more positive, but uneven p orbitals, which aren't counted, often outweigh it.", "The gradient at Au1 and Au2 is less sure than the known error says. Those of linear gold(I) were 11 to 38% too small, and those of square-planar gold(III) up to 1.9 mm/s off, most of all where the measured one is near zero.", "At Sr, Ca and Mg, a coarser mesh of k-points may change the gradient by up to a quarter, or by 0.04 × 10²¹ V/m² where it is small."]}, "run_times": {"this_property": ["r²SCAN single point with electric field gradients (8 atoms, 2,700 k-points): 78 s on 4 vCPUs (Intel Xeon).", "r²SCAN single point with electric field gradients on a coarser k-mesh as a check (8 atoms, 1,323 k-points): 45 s on 4 vCPUs (Intel Xeon).", "r²SCAN single point (8 atoms, 578 k-points): 26 s on 4 vCPUs (AMD EPYC).", "Together these used 9.9 vCPU-minutes."]}}